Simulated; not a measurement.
{"formula": "Ca2MgWO6", "space_group": "P2_1/c", "property": "point defect", "of": {"defect": "Li on Mg's site"}, "method": {"name": "r²SCAN supercell at one k-point, searched from several starting structures in PBEsol, relaxed in VASP, given its energies by single points in our DFT code, corrected for its size, and set against HSE06's band edges", "program": "VASP 6.6.1 for the supercells' structures, with our DFT code for their energies, our DFT code for the band edges and the permittivity, and pydefect 0.10.1 for the correction", "known_error": "Twenty-four acceptors' levels were 0.26 eV from measured ones on average, and mostly too deep, and localised holes were up to 0.8 eV too deep; formation energies were 0.5 eV off for Schottky and Frenkel pairs, nearly all in halides, and a like calculation of neutral oxygen vacancies was 0.8 eV off. All those tests but the oxygen vacancies' had VASP's energies for the supercells, and not our DFT code's. The cells weren't relaxed again in our DFT code, which would usually change the energies only slightly. A capture's relaxation and emission peak are more sensitive to that."}, "notes": ["Charges from +3 to −1 were calculated, in a supercell of 80 atoms whose images lie 10.8 Å apart. There, at one mean-value k-point, away from Γ, VASP relaxed 21 defect structures with PBEsol, and then, with r²SCAN, the best at each charge that the defect held. A relaxation stops, often at its first step in the second functional, once it is predicted to gain under 4 meV more in the first or 8 meV in the second, and that gain is counted. One that runs out of steps may have up to 50 meV left. The size correction (after Kumagai and Oba) uses a static permittivity of 18 to 21 by axis.", "This Li has no valence electron left to give once the defect's charge is −1, so at +3 the further holes are on the host's atoms. Only the nearest neighbours are listed, so longer bonds may be left out. In such a compound of W, HSE06's gap may be too wide as well as too narrow, and the levels' depths err with it. The edges' error also passes into the formation energies of charged states, and of those with a shallow or localised carrier.", "The remaining notes are on the crystal's structure and ground state.", "In a wide-gap oxide of Ti, V, Nb, Ta, Mo or W, the gap in r²SCAN is typically 0 to 15% below the measured edge of absorption, by our tests."], "caution": "Some of these results are doubtful; see the notes after them.", "structure": {"cell": {"a": 5.402, "b": 5.556, "c": 9.396, "beta": 124.95}, "sites": [["Ca", "4e", 0.2362, 0.0509, 0.7478], ["Mg", "2a", 0, 0, 0], ["W", "2d", 0.5, 0, 0.5], ["O", "4e", 0.17, 0.1953, 0.4563], ["O", "4e", 0.2589, 0.7162, 0.4509], ["O", "4e", 0.3483, 0.0276, 0.2595]], "relaxed_in": "r²SCAN", "starting_structure": "a measured one from the Crystallography Open Database"}, "values": {"host_band_gap_eV": 4.85, "stable_charges": [3, 0, -1], "transition_levels": [{"charges": "+3/0", "above_valence_band_eV": 1.05, "below_conduction_band_eV": 3.8}, {"charges": "0/-1", "above_valence_band_eV": 1.17, "below_conduction_band_eV": 3.68, "kind": "hole localised at the defect"}], "formation_energy_with_fermi_level_at_valence_band_top_eV": {"+3": null, "+2": -0.29, "+1": null, "0": 1.6, "-1": 2.78}, "formation_energy_with_fermi_level_in_mid_gap_eV": 0.35, "growth_for_these_energies": {"favours_the_defect": "most", "chemical_potentials_from_elements_at_0_K_eV": {"Li": -2.8, "Mg": -5.07}, "in_equilibrium_with": ["O₂ gas at 1000 K and 1 bar", "solid CaWO₄ from the Materials Project", "solid Ca₃WO₆ from the Materials Project", "solid Li₄WO₅ (structure by analogy)"]}, "unpaired_electrons": {"+3": null, "0": 1, "-1": 0}, "capture_of_a_carrier": {"charge_before": 0, "captures": "electron", "zero_phonon_line_eV": 3.68, "relaxation_energy_eV": 1.47, "mean_phonon_energy_meV": 53, "huang_rhys_factor": 27.9, "classical_barrier_to_nonradiative_capture_eV": 0.83, "emission_peak_if_radiative_eV": 2.21, "emission_width_at_300_K_eV": 0.75}}, "ground_state": {"method": "r²SCAN", "program": "our DFT code", "energy_above_hull_meV_per_atom": 0, "magnetic_order": "none"}, "notes_on_the_results": {"notes": ["Aligned by the mean electrostatic potential, HSE06's valence-band top lies 0.74 eV below r²SCAN's, and its conduction-band bottom 0.39 eV above r²SCAN's, whose gap is 3.72 eV with the supercell's settings. These values leave out spin–orbit coupling, which narrows the ground state's gap by 0.08 eV. Unless it is said below, a deep level stays put while those edges move, so its depth changes by that edge's shift.", "The formation energies and levels are from single points in our DFT code with r²SCAN, at the same k-point, on the structures that VASP relaxed: the perfect cell's and the defect's at charges of +3, +2, +1 and −1, and also as the trapped hole distorts it. The elements' energies are our DFT code's too, as the chemical potentials are. The structures, the spins, the orbitals that decide which states count and the relaxation that follows a capture are VASP's. So are r²SCAN's own gap and band edges above, and the energy by which the perfect crystal traps a carrier, which therefore compares only roughly with the energies here.", "The level (+3/0) takes more than one electron at once, but a charge between may be stable, so a negative U isn't shown. At the level (0/−1) the hole is localised on a pair of O that were 2.71 Å apart. Its energy is taken from the orbital that it empties, in the distorted cell with that orbital filled, since r²SCAN would spread it out, and moves with the valence-band top from r²SCAN to HSE06.", "At a charge of −1, it has 6 O at 2.09 to 2.14 Å, where Mg had 6 O at 2.07 Å. At a charge of +3, it has 5 O at 1.83 to 2.26 Å, where Mg had 6 O at 2.07 Å (of which 1 O is now 2.41 Å away), and lies 0.6 Å off the site, and one O atom has moved 1.8 Å off its site, and two O have formed a bond of 1.48 Å. At a charge of 0 the defect has the localised hole. It is shared by two O, which close from 2.71 to 2.39 Å and hold 59% and 29% of its orbital.", "At a charge of +1 it or the atoms near it can rearrange, but the best such structure that was found didn't come out stable: it has 5 O at 1.88 to 2.14 Å, where Mg had 6 O at 2.07 Å (of which 1 O is now 2.31 Å away), and lies 0.3 Å off the site, and one O atom has moved 1.1 Å off its site, and two O have formed a bond of 1.50 Å.", "At a charge of 0 the defect can capture an electron from the conduction-band bottom, which frees 3.68 eV. The atoms then move, by 3.3 amu^½ Å in mass-weighted distance, and give 1.47 eV to phonons, so the emission peaks at 2.21 eV. Of that relaxation, 0.36 eV is the correction for the cell's size, mostly for the ions' polarisation beyond it. The motion and its forces are only those within the cell. By the forces that set off that motion, the phonons' mean energy is 53 meV, and so the Huang–Rhys factor is 28. That makes the band 0.66 eV wide at half its height in the cold, and 0.75 eV at 300 K. The two states' parabolas cross 0.83 eV up, which is the classical barrier to capture without light. Any error in HSE06's gap passes into these energies. Stiff modes rule the phonons' mean energy, so the Huang–Rhys factor is a lower bound. The electron is taken from its band's edge, though by this method it first traps itself in this crystal, by 0.54 eV, which would lower the zero-phonon line by as much. In our tests in GaN, this method's emission peaks were 0.15 to 0.9 eV too low.", "Where this defect's charge is +3, +2 or +1, an atom has left its site, or a carrier lies some way off, so the defect has no clear centre. The size correction's point charge is then put at whichever of several places, among the defect's parts, makes the correction largest. One point charge describes so extended a defect only roughly, so those energies and their levels are less sure.", "By this method a hole also traps itself in the perfect crystal, by 0.85 eV, so no more than the rest of its depth binds it to the defect.", "O₂ is taken as no richer than at 1000 K and 1 bar, and all else is at 0 K. With the Fermi level near enough to the valence-band top, or less than 2.07 eV below the conduction-band bottom, its energy is below zero, so it would form until it had pushed the Fermi level back.", "With two or more holes, this defect may have a lower structure than the search found, since two O atoms can then bond, and not every pair was tried. So the values that this is likeliest to change aren't given, and the others are for the structures that were found.", "At one or more charges, the potentials at the distant atoms, on which the correction for the supercell's size is aligned, disagree among themselves. So that correction is unusually uncertain there, and the values that it's likeliest to spoil aren't given."]}, "run_times": {"this_property": ["Our DFT code, r²SCAN single point, 7 runs: from 10 s (20 atoms, 36 k-points) to 45 s (80 atoms, 1 k-point, charged cell) on 4 vCPUs, summing to 3.3 min.", "Our DFT code, HSE06 single point with band energies (20 atoms, 24 k-points, bands at 4 k-points): 66 s on 16 vCPUs (AMD EPYC).", "Our DFT code, r²SCAN single point with band energies, 2 runs (20 atoms, 90 k-points): 12 s (bands at 4 k-points) and 29 s (bands at 14 k-points) on 4 vCPUs.", "Our DFT code, r²SCAN DFPT Γ-point phonons, permittivity and Born charges with their ground state (20 atoms, 36 k-points, further k-points of its own for the field's response): 56 s on 16 vCPUs (AMD EPYC).", "pydefect, finite-size charge corrections, 30 runs: 2 to 5 s each on 4 vCPUs, summing to 88 s.", "Its runs, timed or not, include those on the perfect crystal, and any on an element, but not those behind its hull of competing phases."]}}